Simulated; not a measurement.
{"formula": "Pa6NpN12", "space_group": "R-3", "property": "magnetic ordering temperature, exchange couplings and magnons", "method": {"name": "r²SCAN fit to collinear orders' energies, with a classical Monte Carlo", "program": "The DFT code and UppASD 6.0.2", "known_error": "Our tests had too few crystals with such spins to give its error."}, "notes": ["The couplings are from the energies of collinear orders, with the relaxed crystal held. 6 runs were made, in cells of up to 38 atoms. The k-meshes have 24 to 27 points.", "The Curie–Weiss temperature is much rougher than an ordering temperature, and can have the wrong sign where couplings compete.", "With the same couplings, quantum spins S would have mean-field and Curie–Weiss temperatures (S + 1)/S times as large as these classical ones.", "The remaining notes are on the crystal's structure and ground state.", "Few compounds of Pa have been made, so a missing competing phase is likelier than usual.", "A partly filled 5f shell has several states in r²SCAN, and a calculation can end in one that is up to 0.1 eV per atom above the lowest, with another gap and another ranking of the magnetic orders.", "The ground state's moments on neptunium are the spins alone, without the orbital moments that spin–orbit coupling brings. The real moments on neptunium, and their order, may be quite different, or they may vanish.", "r²SCAN puts the filled 5f levels of neptunium too high and the empty ones too low, so the real gap may be much wider than r²SCAN's.", "With spin–orbit coupling a gap in r²SCAN is usually too narrow, so it needn't be nearer the real one than the gap without.", "r²SCAN can choose the wrong magnetic order, or give one to a crystal that really has none."], "caution": "Some of these results are doubtful; see the notes after them.", "values": {"neel_temperature_K": null}, "structure": {"cell": {"a": 10.048, "c": 9.432}, "sites": [["Pa", "18f", 0.0477, 0.2558, 0.6558], ["Np", "3a", 0, 0, 0], ["N", "18f", 0.0329, 0.2252, 0.4005], ["N", "18f", 0.0401, 0.2075, 0.895]], "relaxed_in": "r²SCAN", "starting_structure": "a calculated one from the Alexandria database"}, "ground_state": {"method": "r²SCAN", "program": "dft", "energy_above_hull_meV_per_atom": 0, "magnetic_order": "antiferromagnetic"}, "notes_on_the_results": {"notes": ["Because of the f moments of Np, none of the figures below is given as a value.", "They are fitted to E = −Σ J e·e over pairs of unit vectors, so a positive J favours parallel spins. There are 2 couplings, out to 8.6 Å, which take in those of longer bonds. Of the couplings, 1 is too small to tell from none, and taken as none. The fit misses the energies by 0.02 meV per spin, where those energies span 0.71 meV per spin. So large a misfit could hide weak couplings that matter, so the results are rough. The spins are Np 1.0 μB, by the orders' net moments. Spin–orbit coupling is left out, and the functional describes the f moments of Np badly, so what follows may be far from the truth.", "The chief couplings in meV, each with the first atom's number of such neighbours and how their spins lie: Np–Np −0.11 (6 at 6.60 Å, opposed).", "All of one atom's couplings add up to: Np +0.69 meV. In such a sum each counts as positive where it favours this order. In the model, parallel spins lie 0.69 meV per spin above this order, with the structure held.", "In the model this order is stable against every small turn, so no spiral, canting or other order lies lower.", "In a classical Monte Carlo (UppASD) it orders at 1.9 K, against 2.7 K in mean field. The Curie–Weiss temperature is −2.7 K for these classical spins.", "Magnons, by UppASD's linear spin-wave theory without anisotropy: their band is 1.4 meV wide, and long waves travel at 0.85 km/s in the fastest direction and 0.66 in the slowest.", "The remaining notes are on the crystal's structure and ground state.", "The ground state's band edges weren't searched for again with spin–orbit coupling, so its gap with that may be too wide."]}, "run_times": {"this_property": ["r²SCAN single point, 6 runs (38 atoms, spin-polarised): from 30 s (3×3×3 k-mesh) to 1.9 min (24 k-points) on 16 vCPUs (Intel Xeon), summing to 7.3 min.", "UppASD, classical Heisenberg Monte Carlo temperature scan with the model's ground state and spin waves (2 spins and 6 couplings per cell, supercells of some thousands of spins): 24 s on 16 vCPUs (AMD EPYC).", "Together these used 2.1 vCPU-hours."]}}